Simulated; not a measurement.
{"formula": "ScPtGa5", "space_group": "P4/mmm", "property": "orbital make-up of the electronic states", "method": {"name": "r²SCAN, with Löwdin's projections of the states", "program": "our DFT code", "known_error": "In our tests on 61 crystals, our DFT code and VASP agreed within 0.05 eV on a centre and 1 point on a share nine times in ten, but another choice of orbitals often changes a share by 10 to 60% of itself, and typically moves a centre by 0.1 eV, or by 0.3 for an early metal's d and 0.7 for a metal's p."}, "notes": ["Our DFT code projects the states on free atoms' orbitals, made orthogonal by Löwdin's method, and our own script averages over energy, so counts and shares are approximate.", "A shell's centre is the mean energy of the middle 80% of its filled states, over all its element's atoms, and its marks are the means around their 10% and 90% points. Its count includes its share of the bonds, so a formally empty shell has one too.", "Energies are from the Fermi level, and states are counted down to −12 eV, or −17 for Sc 3d, Ga 4s and Ga 4p. A shell may have gaps between its marks, so its centre is a mean and needn't be a level. Weight in a distant band can pull a mark far out, and the centre too.", "Densities of states are of both spins, and are converged to about 5%, except beside narrow peaks and in dips. Those at the Fermi level are averaged over about 0.1 eV, so beside a steep edge they take in its tail.", "The rest of the states lies in shells that aren't named, such as most elements' outer s, or in no orbital, as between the atoms. Most metals' empty p shells aren't projected on, so their neighbours' counts and shares take in part of that weight.", "The d shell of Sc is wide enough to take in part of the neighbours' states, so its weight in the filled states and at the Fermi level can be too high.", "These states are calculated without spin–orbit coupling, which would split Pt 5d."], "structure": {"cell": {"a": 4.265, "c": 6.643}, "sites": [["Sc", "1a", 0, 0, 0], ["Pt", "1b", 0, 0, 0.5], ["Ga", "1c", 0.5, 0.5, 0], ["Ga", "4i", 0, 0.5, 0.2879]], "relaxed_in": "r²SCAN", "starting_structure": "a calculated one from the Alexandria database"}, "values": {"filled_shells": {"Sc 3d": {"electrons_per_atom": 2.1, "centre_eV": -2.62, "lower_mark_eV": -6.8, "upper_mark_eV": -0.5}, "Pt 5d": {"electrons_per_atom": 8.9, "centre_eV": -4.79, "lower_mark_eV": -6.7, "upper_mark_eV": -2.7}, "Ga 4s": {"electrons_per_atom": 1.1, "centre_eV": -6.95, "lower_mark_eV": -10.3, "upper_mark_eV": -2.2}, "Ga 4p": {"electrons_per_atom": 2.1, "centre_eV": -4.25, "lower_mark_eV": -8.9, "upper_mark_eV": -1.0}}, "states_at_the_fermi_level_per_eV_per_atom": 0.33, "mean_states_per_eV_per_atom_in_ranges_from_the_fermi_level": {"−1.5 to 0 eV": 0.29, "−0.3 to 0 eV": 0.29, "0 to 0.3 eV": 0.37, "0 to 1.5 eV": 0.42}, "shares_at_the_fermi_level_percent": {"Ga 4p": 45, "Sc 3d": 23, "Ga 4s": 19, "Pt 5d": 8, "the rest": 5}, "states_at_the_fermi_level_per_eV_per_atom_of_its_element": {"Sc 3d": 0.54, "Pt 5d": 0.18, "Ga 4s": 0.085, "Ga 4p": 0.2}}, "ground_state": {"method": "r²SCAN", "program": "our DFT code", "energy_above_hull_meV_per_atom": 26, "magnetic_order": "none"}, "notes_on_the_results": {"notes": ["Within 1.5 eV of the Fermi level the density of states, per eV and atom and averaged over about 0.1 eV, is highest (0.64) at +1.40 eV. Within 1.5 eV of the Fermi level it is lowest (0.24) at −0.35 eV."]}, "run_times": {"this_property": ["Our DFT code, r²SCAN single point with density of states (7 atoms, 384 k-points, 2,560-point k-mesh for the density of states): 39 s on 4 vCPUs (AMD EPYC)."]}}